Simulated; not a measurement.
{"formula": "RbTmMo2O8", "space_group": "C2/c", "property": "refractive index and optical absorption", "method": {"name": "r²SCAN by independent particles, moved to HSE06's gap, without excitons, local fields, phonons or spin–orbit coupling", "program": "our DFT code", "known_error": "We have no test with 4f electrons held in the core, and in our tests on 54 other crystals with direct gaps over 1.2 eV, it missed the refractive index measured below the gap by 3% on average."}, "notes": ["The 4f electrons of Tm are held in the core, so every transition from or to them is missing, and the real crystal can absorb light below these onsets.", "The onsets share the error of HSE06's gap. In our tests on 35 oxides of early transition metals to which it gave over 4 eV, HSE06's gap was always wider than the measured one, mostly an edge of absorption, by 1.0 eV on average.", "Coordinates of k are in the reciprocal axes of the conventional cell.", "The remaining notes are on the crystal's structure and ground state.", "Tm is calculated as trivalent, with its 4f electrons held in the core, so their moment and levels are left out. Its PAW file is pslibrary's, regenerated with an added f projector that was set by agreement with VASP.", "Tm's empty 4f level may really lie below the conduction band, and narrow the gap.", "The gap in r²SCAN is usually too narrow, unless a real 4f level lies inside it."], "structure": {"cell": {"a": 10.577, "b": 10.238, "c": 7.647, "beta": 130.84}, "sites": [["Rb", "4e", 0, 0.1936, 0.25], ["Tm", "4e", 0, 0.77, 0.25], ["Mo", "8f", 0.1962, 0.5013, 0.7376], ["O", "8f", 0.0246, 0.3911, 0.9682], ["O", "8f", 0.1271, 0.0787, 0.6979], ["O", "8f", 0.1889, 0.4215, 0.4344], ["O", "8f", 0.2269, 0.1579, 0.1242]], "relaxed_in": "r²SCAN", "starting_structure": "a calculated one from the Materials Project"}, "values": {"refractive_index_at_long_wavelengths": 2.16, "electronic_permittivity": 4.67, "refractive_index_at_589_nm": 2.23, "refractive_index_at_589_nm_by_polarisation": {"at 62° from c": 2.19, "at 22° from a": 2.24, "along b": 2.25}, "birefringence_at_long_wavelengths": 0.059, "birefringence_at_589_nm": 0.064, "abbe_number": 24, "onset_of_direct_absorption_at_1_per_μm_eV": 4.72, "onset_above_band_gap_eV": 0.16, "onset_of_direct_absorption_at_10_per_μm_eV": 4.87, "direct_absorption_at_589_nm_per_μm": 0, "efficiency_of_an_ideal_solar_cell_0.5_μm_thick_by_direct_absorption_percent": 0.0}, "ground_state": {"method": "r²SCAN", "program": "our DFT code", "energy_above_hull_meV_per_atom": 0, "magnetic_order_without_4f_moments": "none"}, "notes_on_the_results": {"notes": ["Every transition is moved up by 1.04 eV, which makes the least direct gap 4.57 eV, as in HSE06. That is also its band gap, to within 0.02 eV.", "The transition across r²SCAN's least direct gap, at a point near k = (0, 0.23, 0), is weak: its Kane energy 2|p|²/m is 0.01 eV, as a mean over polarisations. The first transition at that point whose mean Kane energy is 1 eV or more lies 0.95 eV higher.", "Some polarisation reaches 1 per μm at 4.69 eV, and at 4.82 eV all of them do, a spread of 0.13 eV. The first polarisation lies at 11° from a and the last along c, 61° apart.", "Up to 12 eV, the mean ε₂, smoothed by 0.1 eV, has peaks of 8.3 at 5.6 eV, 4.4 at 8.4 eV and 5.6 at 9.6 eV."]}, "run_times": {"this_property": ["Our DFT code, HSE06 single point with band energies (24 atoms, 16 k-points, bands at 5 k-points): 2.6 min on 16 vCPUs (Intel Xeon).", "Our DFT code, r²SCAN single point with independent-particle optics (24 atoms, 60 k-points, 195 bands, k·p interpolation between the k-points): 3.5 min on 4 vCPUs (Intel Xeon).", "Our DFT code, r²SCAN single point with independent-particle optics (24 atoms, 60 k-points, 1 k-point for the optics, 71 empty bands): 57 s on 4 vCPUs (Intel Xeon).", "Together these used 59 vCPU-minutes."]}}